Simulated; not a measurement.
{"reaction": "[Ru(H₂O)₆]³⁺ + C₂H₃N ⇌ [Ru(C₂H₃N)(H₂O)₅]³⁺ + H₂O", "what": "Binding of C₂H₃N, to give Ru(III) with 1 × acetonitrile, at a net charge of +3", "ligand": {"name": "acetonitrile", "as_a_neutral_molecule": "C₂H₃N", "SMILES_without_its_movable_protons,_and_with_its_donors_numbered": "CC#[N:1]"}, "about": "An equilibrium in water at 25 °C and infinite dilution, of the sort that decides what wet etches, cleans and polishes dissolve and keep in solution. A complex here has one central atom, and is given in its lowest form found, with whatever number of bound waters that has. Ions and ligands are crossed to fill series, so many of these species would really precipitate, polymerise or react further, or form too slowly to be seen, and none of that is considered.", "series": ["Binding of C₂H₃N, to give M(III) with 1 × acetonitrile, at a net charge of +3", "Binding of L, with a charge of 0, to give Ru(III) with 1 × L, at a net charge of +3", "Binding of C₂H₃N, to give Ru(III) with n × acetonitrile, at a net charge of +3"], "method": {"solvent": "There are two models of the water, both inside a continuum. The fuller one gives each solute 12 explicit outer waters, beyond any that are bound to its centre. The other has no outer waters. The continuum has no hydrogen bonds, and hydrates small or highly charged ions too weakly, so without outer waters a reaction that neutralises charge is often too favourable by many powers of ten.", "structures": "The learned potential OrbMol-v2, with a cheap continuum and corrections from DFT, searched the number of bound waters, the donors, the protons' places, the shape and the conformation. The lowest forms were then relaxed in B3LYP-D4 by PySCF, in C-PCM water with SMD's radii, with def2-SVP on H to F, def2-TZVP on heavier atoms (less the main groups' f functions), and diffuse functions on N, chalcogens and halogens. They were ranked by their free energy in ωB97M-V, the main method, less 8 kJ/mol for each bound water, which is our estimate of its gain from outer waters. The lowest was given outer waters, as were any close second and any likely form with one or two more bound waters, which may last only among outer ones. The lowest of those was then taken, by that method and the potential's vibrations, or by DFT's own where those were in doubt. It's used in every method. The model with no outer waters uses the form from which that cluster was begun, which needn't be its own lowest. Except under its clusters, a species is described below as it is with no outer waters.", "outer_waters": "The learned potential searched about 250 arrangements of the outer waters on that form, and B3LYP-D4 relaxed the whole of the likeliest cluster in which the solute keeps its protons and ligands. Its vibrations are from one-sided differences of DFT's forces, less the potential's estimate of their anharmonic error. A solute X has the chemical potential of X(H₂O)₁₂, less that of (H₂O)₁₂ at a twelfth of the liquid's concentration. One minimum so stands for the liquid's many arrangements. Bound waters may come off as it relaxes, which leaves more than 12 outer ones, and those further ones are subtracted at water's own chemical potential. The solute's conformation isn't searched again among the waters, so it may keep an inner hydrogen bond that they would really open. A free ligand, or an ion with only water's ligands, usually has the mean of two or three independent searches. Any CCSD(T) value with outer waters is ωB97M-V's, plus what CCSD(T) changes in the reaction without them, in which each proton is for this counted as H₃O⁺ less H₂O. There is none if a species has another form among the waters.", "free_energies": "All methods share the terms for nuclear motion: a rigid rotor with B3LYP-D4's unscaled harmonic vibrations, from differences of its forces, with Grimme's free-rotor entropy for modes under about 100 cm⁻¹. Small imaginary wavenumbers, which waters' nearly free turns often give, count as real. The terms include the spin's multiplicity and the symmetry number, which for a complex and its clusters is that of its donors on the nearest ideal polyhedron, halved if it's chiral and its ligand isn't. A linear complex has the whole molecule's, if that is larger. Other forms, conformers and orbital degeneracy aren't counted. Solutes are at 1 mol/L, and water is the pure liquid.", "energies": "Final energies are single points by PySCF, in the def2-TZVPD basis with density fitting, in SMD's continuum of water at 25 °C, with SMD18's radii for Br and I and at least 2 Å for each metal. Elements past Kr have def2's scalar-relativistic core potentials, and there is no other relativity, no spin–orbit coupling and no counterpoise correction. The second continuum is C-PCM, with 1.2 times the van der Waals radii (1.32 Å for H, and at least 2.4 Å for metals) and no surface tensions. The values in a vacuum are on the same structures. There most ions with two or more negative charges don't bind their last electrons, which only the basis holds in. Open shells are unrestricted. Several fillings of the centre's open shell were tried where its levels lie close.", "water": "With outer waters, a water molecule's chemical potential is the step from (H₂O)₁₂ to (H₂O)₁₃, by the means of about 16 searches of each. Without them, it's that of one molecule in the continuum, at 55.34 mol/L.", "properties": "Charges, spins and Wiberg's bond orders are of ωB97M-V's orbitals in SMD, in intrinsic atomic orbitals that are built on the free atoms' Hartree–Fock orbitals. The frontier levels are that calculation's too, where the lowest empty one is often a diffuse state, and the dipole is about the centre of mass.", "tests": "Of 464 species that were searched again with twice the starts, 13 came out over 14 kJ/mol lower with outer waters, which is 2.5 powers of ten in a constant, and 13 as much higher. The largest fall was 25 kJ/mol. Of 925 searches of outer waters on ions that had several, 1 ended over 25 kJ/mol above their middle one, or the lower of two. Such a stray is left out, but wouldn't be noticed in a complex with a ligand, which nearly always has only one. In 189 reactions with no outer waters, ωB97M-V/def2-QZVPPD was 2.9 kJ/mol from the main method on average (4.2% of their free energies' mean size). In 189 reactions with no outer waters, ωB97M-V by Psi4 was 0.9 kJ/mol from the main method on average (1.3% of their free energies' mean size).", "runs": "The runs below include those on rival forms, whose warnings needn't apply to the forms that are used."}, "results": [{"model": "with 12 outer waters", "equation": "[Ru(H₂O)₆]³⁺ + C₂H₃N ⇌ [Ru(C₂H₃N)(H₂O)₅]³⁺ + H₂O", "known_error": "Against 553 binding constants that were measured, or follow from measured constants, ωB97M-V's values with 12 outer waters were 2.5 powers of ten off on average (50% of their mean size), with a mean error of +1.8. The other methods' average misses were: PBE0-D3(BJ) 3.3, r²SCAN-D4 2.9, CCSD(T) 2.5 (on 131). Between like-charged cases that differ only in the ion or the ligand, the 2741 changes were off by 67% of their measured mean size, and 92% of the 1754 of a power of ten or more had the right sign. Within one oxidation state, the 2708 changes were off by 67% of their measured mean size, and 92% of the 1736 of a power of ten or more had the right sign. The check of ωB97M-V, whose marks were 2 powers of ten, 50% and 85%, was missed. For the 270 with a ligand that we class, like this one, as binding by one donor, the mean error was +0.3, with a standard deviation of 1.9. Too few have this case's charges or this ion or this ligand to give an error for those.", "scatter": "Independent searches of one solute's outer waters scatter by about 6 kJ/mol, which here is a standard deviation of about 1.3 in the value.", "log₁₀ K of binding": {"ωB97M-V": 5.4, "PBE0-D3(BJ)": 8.0, "r²SCAN-D4": 9.2}, "agreement": "The 3 methods agree in sign, and span 3.8, or 70% of ωB97M-V's value. They share the structures and the model of the water, whose errors aren't in that spread."}, {"model": "with no outer waters", "equation": "[Ru(H₂O)₆]³⁺ + C₂H₃N ⇌ [Ru(C₂H₃N)(H₂O)₅]³⁺ + H₂O", "known_error": "Against 553 binding constants that were measured, or follow from measured constants, ωB97M-V's values with no outer waters were 9.3 powers of ten off on average (185% of their mean size), with a mean error of +9.3. The other methods' average misses were: PBE0-D3(BJ) 10.0, r²SCAN-D4 10.1, LC-ωPBE-D3(BJ) 10.4, CCSD(T) 9.1 (on 188). Between like-charged cases that differ only in the ion or the ligand, the 2741 changes were off by 121% of their measured mean size, and 93% of the 1754 of a power of ten or more had the right sign. Within one oxidation state, the 2708 changes were off by 120% of their measured mean size, and 93% of the 1736 of a power of ten or more had the right sign. The check of ωB97M-V, whose marks were 2 powers of ten, 50% and 85%, was missed. For the 270 with a ligand that we class, like this one, as binding by one donor, the mean error was +6.9, with a standard deviation of 5.1. Too few have this case's charges or this ion or this ligand to give an error for those.", "log₁₀ K of binding": {"ωB97M-V": 4.0, "PBE0-D3(BJ)": 6.4, "r²SCAN-D4": 6.9, "LC-ωPBE-D3(BJ)": 5.8}, "agreement": "The 4 methods agree in sign, and span 2.9, or 73% of ωB97M-V's value. They share the structures and the model of the water, whose errors aren't in that spread.", "in_another_continuum": {"ωB97M-V in C-PCM": 6.1}}], "free_energy's_parts_kJ_per_mol": {"ωB97M-V energy in a vacuum": -176.0, "ωB97M-V SMD solvation": 150.5, "B3LYP-D4 nuclear motion, with spin and symmetry": 2.8, "total with no outer waters": -22.7, "ωB97M-V change to the model with outer waters": -7.9, "total with 12 outer waters": -30.6}, "species": [{"species": "[Ru(H₂O)₆]³⁺", "spin": "doublet", "spins_tried": ["doublet"], "ωB97M-V_⟨S²⟩": 0.752, "coordination_number": 6, "shape": "octahedral", "bonds_to_the_centre": [{"donor": "H₂O", "B3LYP-D4_lengths_Å": [2.025, 2.026, 2.033, 2.034, 2.084, 2.084], "ωB97M-V_bond_orders": [0.41, 0.41, 0.41, 0.41, 0.35, 0.35]}], "ωB97M-V_charges_e": {"Ru": 1.47, "H₂O, on average": 0.26}, "ωB97M-V_spin_on_the_centre": 0.92, "most_positive_proton": {"on": "O", "ωB97M-V_charge_e": 0.459, "B3LYP-D4_bond_length_Å": 0.975}, "ωB97M-V_levels_eV": {"highest filled": -10.667, "lowest empty": -1.834}, "ωB97M-V_dipole_D": 0.03, "ωB97M-V_SMD_solvation_energy_kJ_per_mol": -1990.6, "B3LYP-D4_zero_point_energy_kJ_per_mol": 409.2, "symmetry_number": 24, "searched": {"relaxations by the learned potential": 396, "constitutions ranked by DFT": 6, "forms that DFT began to relax": 10}, "its_clusters_with_outer_waters": [{"hydrogen_bonds_given_to_the_outer_waters": 12, "hydrogen_bonds_taken_from_them": 2, "ωB97M-V_charge_on_them_e": 0.99, "B3LYP-D4_bonds_to_the_centre_Å": {"H₂O": [2.018, 2.02, 2.039, 2.05, 2.105, 2.11]}, "ωB97M-V_chemical_potential_less_that_with_no_outer_waters_kJ_per_mol": -108.7}, {"hydrogen_bonds_given_to_the_outer_waters": 12, "hydrogen_bonds_taken_from_them": 2, "ωB97M-V_charge_on_them_e": 0.98, "B3LYP-D4_bonds_to_the_centre_Å": {"H₂O": [2.026, 2.027, 2.041, 2.057, 2.096, 2.103]}, "ωB97M-V_chemical_potential_less_that_with_no_outer_waters_kJ_per_mol": -104.3}, {"hydrogen_bonds_given_to_the_outer_waters": 12, "hydrogen_bonds_taken_from_them": 2, "ωB97M-V_charge_on_them_e": 1.02, "B3LYP-D4_bonds_to_the_centre_Å": {"H₂O": [2.021, 2.027, 2.031, 2.058, 2.094, 2.121]}, "ωB97M-V_chemical_potential_less_that_with_no_outer_waters_kJ_per_mol": -104.6}]}, {"species": "C₂H₃N", "spin": "singlet", "ωB97M-V_most_negative_donor's_charge_e": -0.41, "ωB97M-V_levels_eV": {"highest filled": -11.78, "lowest empty": 1.219}, "ωB97M-V_dipole_D": 5.35, "ωB97M-V_SMD_solvation_energy_kJ_per_mol": -17.9, "B3LYP-D4_zero_point_energy_kJ_per_mol": 117.6, "symmetry_number": 3, "searched": {"relaxations by the learned potential": 88, "constitutions ranked by DFT": 1, "forms that DFT began to relax": 1}, "its_clusters_with_outer_waters": [{"hydrogen_bonds_given_to_the_outer_waters": 0, "hydrogen_bonds_taken_from_them": 1, "ωB97M-V_charge_on_them_e": -0.06, "ωB97M-V_chemical_potential_less_that_with_no_outer_waters_kJ_per_mol": 25.1}, {"hydrogen_bonds_given_to_the_outer_waters": 0, "hydrogen_bonds_taken_from_them": 1, "ωB97M-V_charge_on_them_e": -0.05, "ωB97M-V_chemical_potential_less_that_with_no_outer_waters_kJ_per_mol": 14.4}, {"hydrogen_bonds_given_to_the_outer_waters": 0, "hydrogen_bonds_taken_from_them": 1, "ωB97M-V_charge_on_them_e": -0.06, "ωB97M-V_chemical_potential_less_that_with_no_outer_waters_kJ_per_mol": 18.5}]}, {"species": "[Ru(C₂H₃N)(H₂O)₅]³⁺", "spin": "doublet", "spins_tried": ["doublet"], "ωB97M-V_⟨S²⟩": 0.752, "coordination_number": 6, "shape": "octahedral", "opposite_each_other": ["H₂O and H₂O", "H₂O and H₂O", "H₂O and N of C₂H₃N"], "bonds_to_the_centre": [{"donor": "N of C₂H₃N", "B3LYP-D4_lengths_Å": [1.992], "ωB97M-V_bond_orders": [0.47]}, {"donor": "H₂O", "B3LYP-D4_lengths_Å": [2.025, 2.025, 2.026, 2.026, 2.099], "ωB97M-V_bond_orders": [0.42, 0.42, 0.42, 0.42, 0.31]}], "ωB97M-V_charges_e": {"Ru": 1.43, "C₂H₃N": 0.26, "H₂O, on average": 0.26}, "ωB97M-V_spin_on_the_centre": 0.91, "most_positive_proton": {"on": "O", "ωB97M-V_charge_e": 0.461, "B3LYP-D4_bond_length_Å": 0.975}, "ωB97M-V_levels_eV": {"highest filled": -10.745, "lowest empty": -1.981}, "ωB97M-V_dipole_D": 3.06, "ωB97M-V_SMD_solvation_energy_kJ_per_mol": -1827.1, "B3LYP-D4_zero_point_energy_kJ_per_mol": 463.6, "symmetry_number": 4, "searched": {"relaxations by the learned potential": 396, "constitutions ranked by DFT": 7, "forms that DFT began to relax": 10}, "B3LYP-D4_harmonic_wavenumbers_cm⁻¹": "28 60 72 117 143 151 176 180 197 198 207 215 242 247 249 254 260 346 382 418 424 437 454 455 459 496 512 519 531 650 798 810 844 870 881 983 1021 1024 1359 1388 1389 1600 1601 1602 1605 1619 2417 3046 3150 3151 3680 3682 3683 3693 3707 3762 3763 3763 3764 3776", "B3LYP-D4_atoms_Å": "Ru 0.000 0.000 0.000; C -2.965 3.495 0.282; C -2.030 2.395 0.203; N -1.284 1.517 0.139; H -2.765 4.079 1.194; H -3.991 3.098 0.314; H -2.844 4.138 -0.603; O 1.236 1.107 -1.160; O 1.343 -1.610 -0.092; O -1.197 -1.156 1.155; O 1.008 0.649 1.632; O -0.965 -0.703 -1.636; H 0.549 1.192 2.299; H 1.851 0.626 -1.745; H 1.031 -2.368 -0.618; H -1.817 -0.733 1.777; H -0.469 -1.297 -2.230; H -0.786 -1.915 1.609; H 2.227 -1.391 -0.438; H 1.560 -0.004 2.101; H -1.485 -0.091 -2.188; H 0.877 1.864 -1.660", "its_clusters_with_outer_waters": [{"hydrogen_bonds_given_to_the_outer_waters": 10, "hydrogen_bonds_taken_from_them": 1, "ωB97M-V_charge_on_them_e": 0.93, "B3LYP-D4_bonds_to_the_centre_Å": {"N of C₂H₃N": [1.989], "H₂O": [2.012, 2.025, 2.043, 2.045, 2.099]}, "ωB97M-V_chemical_potential_less_that_with_no_outer_waters_kJ_per_mol": -103.5}], "the_first_cluster's_B3LYP-D4_atoms_Å": "Ru 0.000 0.000 0.000; C -3.548 2.844 -0.626; C -2.421 1.960 -0.420; N -1.523 1.253 -0.261; H -3.781 3.366 0.314; H -4.420 2.255 -0.948; H -3.295 3.582 -1.402; O 1.373 1.386 -0.612; O 1.679 -1.230 0.270; O -1.304 -1.425 0.566; O 0.139 0.608 1.946; O -0.196 -0.625 -1.916; H 0.103 1.598 2.102; H 2.045 0.998 -1.254; H 1.647 -2.196 0.051; H -2.066 -1.150 1.158; H 0.527 -1.215 -2.272; H -0.966 -2.343 0.816; H 2.127 -1.108 1.137; H 0.973 0.289 2.386; H -0.325 0.141 -2.577; H 0.989 2.213 -1.052; O 0.294 3.459 -1.767; H 0.932 4.056 -2.186; H -0.139 3.985 -1.037; O -0.814 4.703 0.332; H -0.382 4.233 1.085; H -0.561 5.633 0.432; O 2.899 2.362 1.558; H 3.678 2.880 1.304; H 2.490 2.059 0.718; O 0.398 3.208 2.308; H 1.371 3.131 2.156; H 0.293 3.518 3.221; O 1.849 -2.061 -2.839; H 1.846 -2.271 -3.785; H 2.464 -1.296 -2.726; O 1.655 -3.741 -0.705; H 1.771 -3.308 -1.585; H 2.462 -4.256 -0.549; O -3.287 -0.570 2.068; H -2.933 -0.062 2.815; H -3.831 -1.264 2.475; O -0.451 1.393 -3.523; H 0.381 1.393 -4.047; H -0.351 2.167 -2.927; O 3.034 0.371 -2.403; H 3.982 0.529 -2.270; H 2.800 0.804 -3.262; O -0.492 -3.855 1.038; H 0.263 -3.944 0.413; H -0.110 -3.991 1.919; O 2.596 -0.166 2.607; H 2.975 -0.424 3.461; H 2.971 0.715 2.374; O 2.075 1.422 -4.738; H 2.359 2.311 -5.005; H 2.227 0.865 -5.519"}], "run_times": ["a search by a learned potential (OrbMol-v2, with a cheap continuum), with single points by B3LYP-D4 in C-PCM water in PySCF, 6 runs (3 to 25 atoms): 18 to 221 s each on 8 vCPUs (AMD EPYC, Intel Xeon).", "relaxation of the likeliest forms by B3LYP-D4 in C-PCM water, in PySCF, 4 runs (19 to 22 atoms): 677 to 863 s each on 8 vCPUs (AMD EPYC).", "a search by a learned potential (OrbMol-v2, with a cheap continuum), with single points and forces by B3LYP-D4 in C-PCM water in PySCF, 2 runs (19 to 25 atoms): 160 to 315 s each on 8 vCPUs (Intel Xeon).", "relaxation of the likeliest forms by B3LYP-D4 in C-PCM water, in PySCF, 2 runs (3 to 6 atoms): 17 to 21 s each on 4 vCPUs (AMD EPYC, Intel Xeon).", "vibrations by B3LYP-D4 in C-PCM water, in PySCF, 2 runs (3 to 6 atoms): 5 to 19 s each on 4 vCPUs (AMD EPYC).", "def2-TZVPD single points in PySCF, in four functionals in SMD water, and in ωB97M-V also in C-PCM and a vacuum, 9 runs (3 to 22 atoms): 11 to 910 s each on 4 vCPUs (AMD EPYC, Intel Xeon).", "vibrations by B3LYP-D4 in C-PCM water, in PySCF, 2 runs (19 to 22 atoms): 388 to 519 s each on 16 vCPUs (AMD EPYC).", "a search of outer waters by a learned potential (OrbMol-v2, with a cheap continuum), 7 runs (42 to 58 atoms): 508 to 1,204 s each on 32 vCPUs (AMD EPYC, Intel Xeon).", "relaxation with outer waters by B3LYP-D4 in C-PCM water, in PySCF, 7 runs (42 to 58 atoms): 319 to 5,734 s each on 16 vCPUs (AMD EPYC, Intel Xeon).", "vibrations with outer waters by B3LYP-D4 in C-PCM water, in PySCF, 16 runs (42 to 58 atoms): 822 to 2,717 s each on 32 vCPUs (AMD EPYC, Intel Xeon).", "def2-TZVPD single points in PySCF, in three functionals in SMD water, 3 runs (55 atoms): 1,145 to 2,246 s each on 16 vCPUs (AMD EPYC).", "def2-TZVPD single points in PySCF, in three functionals in SMD water, 3 runs (42 atoms): 720 to 1,108 s each on 8 vCPUs (AMD EPYC, Intel Xeon).", "def2-TZVPD single points in PySCF, in three functionals in SMD water (58 atoms): 1,704 s on 32 vCPUs (Intel Xeon)."]}